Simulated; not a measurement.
{"material": "amorphous SiO₂/largely crystalline HfO₂ with an oxide layer of 75% Lu and 25% Dy", "family": "dipole layers between amorphous silica and largely crystalline hafnia", "design": {"dopant": "Dy", "codopant": "Lu", "share": 75}, "added_cations_1e14_per_cm2": {"Dy": 1.81, "Lu": 5.44}, "method": "Learned potentials made this structure. NEP89 quenched the two films, and PET-MAD relaxed them, and then, with every mass set to 25 u, melted the middle of the stack at 5000 K, held it at 3200 K for 4.5 ps, cooled it to 1400 K in 9 ps and then to 100 K, and relaxed it. r²SCAN in our DFT code at 500 eV (PAW, Γ point, dipole correction) then relaxed it for up to 12 steps, towards 0.12 eV/Å. Atoms tagged 0 stayed where the potentials put them, and those tagged 2 moved as one body. The undoped stacks' and crystalline oxides' values were calculated beforehand in our DFT code, with the same PAW files. A threshold shift is the vacuum step of a blank, which is the same stack with a layer of HfO₂, less this stack's. The learned potential is poor for open 4f shells, so it melted Y in place of Dy, and only the DFT relaxation tells the two apart. There Dy is trivalent, with its 4f electrons held in the core, so their levels are left out of the gap.", "check_against_measurements": "This method missed its check: for six elements, differences between mean shifts were 0.32 V off, where 0.25 was allowed and predicting no change gives 0.44. That supports a large change's direction, and not its size. The other quantities are unchecked. Measured with Dy alone, in other stacks: about −0.25 V from a 1 nm cap, of which an unknown share reached the interface (Van Elshocht et al., Journal of Vacuum Science and Technology B 27, 209, 2009). No measured shift was compared for Lu.", "limits": "There is no silicon channel, gate metal or fixed charge, and the layer was put at the interface by hand. The potentials have no explicit long-range electrostatics. PET-MAD's energies favour large dipoles more than r²SCAN's do, so it probably exaggerates differences between layers. The slab's free faces can set its gap. The melt's height is fixed by an assumed volume for each oxide, which the added thickness mostly repeats.", "note": "This is one small glass. Its step scatters from glass to glass by 0.6 to 1.2 V, depending on the layer, so only the mean of many is a prediction. A state's shares are as our DFT code divides it among the atoms, and another division would give other shares.", "caution": "Some of these results are doubtful; see the notes after them.", "zero_of_the_shifts": "The blank only adds HfO₂ to HfO₂, which should shift nothing, yet its vacuum step lies 0.26 ± 0.05 V from that of the stack with no layer, for an unknown cause. So the zero of these shifts is unsure by about that much, and those from the blank were mostly more negative than the measured ones.", "threshold_shift_of_all_cells_V": {"mean": -0.384, "standard_error": 0.072, "cells": 127, "mean_from_the_stack_with_no_layer": -0.117}, "r2SCAN": {"vacuum_step_hafnia_less_silica_eV": -0.587, "slab_gap_eV": 4.145, "highest_filled_state_shares": {"O": 0.86, "Si": 0.0, "Hf": 0.02, "Lu": 0.11, "Dy": 0.01}, "lowest_empty_state_shares": {"O": 0.67, "Si": 0.2, "Hf": 0.02, "Lu": 0.03, "Dy": 0.07}, "threshold_shift_V": -0.835, "largest_force_left_eV_per_angstrom": 0.216, "dopants": {"Dy": {"effective_coordination_number": 4.88, "oxygen_bond_angstrom": 2.238, "share_of_its_oxygens_on_Si": 0.64, "share_of_its_oxygens_on_Hf": 0.36}, "Lu": {"effective_coordination_number": 5.21, "oxygen_bond_angstrom": 2.178, "share_of_its_oxygens_on_Si": 0.27, "share_of_its_oxygens_on_Hf": 0.77}}, "Si_O_Si_bridges": 42, "oxygens_on_one_Si": 12, "O_O_bonds": 0}, "structure_from_the_learned_potentials": {"cell_angstrom": [10.5, 10.5, 29.0], "elements": "O O Si O O O O O O Si Si O Si Si Si O O O Si O O O Si O O O Si Si O O Si O O O Si O Si O O Si O O O O O Si O Si O Si Si O O Si Si Si O O O O O Si O O O O Si Si O O O O Hf Hf O Hf O O Hf O Hf O O Hf Hf O Hf O Hf O O O O O O Hf O O O O O Hf O Hf O O Hf Hf O O Hf O O O O O O O O O Hf O O O O Hf O O Hf Hf Hf O O Hf O Hf Hf O O O O O Hf O O Lu Lu O O O O O O O O O O Lu Lu Dy Dy Lu Lu O", "tags": "10000100011111010100010000011110100100011101110110011100100100010010101011121212111122212122221111112211112121212221212212112212111122222222112211111111111111111111", "positions_angstrom": [[5.441, 4.755, 10.277], [2.27, 1.735, 8.523], [4.449, 5.534, 6.326], [8.019, 7.15, 5.333], [8.524, 3.012, 6.558], [0.014, 4.933, 10.82], [5.318, 6.712, 5.585], [0.569, 9.319, 8.773], [6.514, 10.289, 7.823], [2.272, 2.366, 10.035], [2.834, 1.292, 14.218], [5.581, 8.6, 9.592], [9.374, 6.913, 14.856], [0.767, 0.417, 12.035], [6.81, 8.898, 8.641], [7.322, 9.94, 14.293], [5.598, 1.404, 5.96], [8.349, 8.95, 9.34], [6.651, 0.181, 6.225], [6.735, 7.722, 7.531], [9.37, 0.597, 7.977], [1.496, 1.116, 13.318], [8.494, 4.187, 7.67], [1.124, 5.967, 8.449], [9.398, 8.479, 7.024], [2.342, 7.92, 7.302], [1.857, 1.486, 6.936], [9.184, 4.164, 10.221], [2.148, 4.015, 9.9], [3.088, 2.677, 14.947], [7.421, 3.077, 12.394], [7.057, 4.287, 8.371], [5.579, 5.269, 14.969], [2.818, 5.676, 6.232], [5.484, 4.293, 8.715], [3.636, 2.29, 10.916], [4.62, 2.615, 6.458], [8.17, 0.663, 5.788], [8.886, 5.684, 7.254], [4.25, 9.392, 10.088], [1.288, 9.358, 11.737], [6.796, 7.036, 11.693], [1.88, 10.378, 6.704], [3.614, 8.394, 11.158], [8.558, 3.032, 11.187], [1.339, 5.418, 9.983], [4.791, 5.529, 7.921], [2.204, 7.988, 11.837], [4.931, 0.137, 10.834], [1.972, 9.331, 7.937], [1.638, 6.504, 6.982], [8.27, 5.481, 10.139], [9.724, 0.288, 12.407], [5.916, 5.596, 11.633], [9.27, 1.555, 6.654], [6.573, 7.714, 5.911], [2.372, 7.427, 13.317], [0.367, 1.914, 6.377], [4.869, 4.063, 5.726], [6.908, 4.607, 12.493], [4.868, 2.918, 8.06], [9.285, 6.987, 6.372], [3.149, 9.836, 8.929], [6.154, 2.137, 11.967], [9.59, 3.572, 8.698], [6.321, 9.27, 5.439], [4.714, 1.427, 11.775], [9.541, 9.507, 8.28], [1.132, 1.47, 10.8], [3.066, 2.214, 6.138], [1.613, 6.801, 10.824], [0.346, 6.641, 5.98], [4.692, 4.366, 19.594], [8.318, 4.275, 19.45], [9.971, 0.132, 19.864], [2.971, 0.699, 22.13], [6.378, 0.478, 19.961], [8.221, 9.791, 21.651], [4.773, 9.58, 19.477], [6.47, 7.386, 23.664], [2.946, 1.804, 18.491], [7.789, 6.994, 15.329], [3.028, 8.39, 19.374], [6.522, 1.945, 17.954], [9.97, 5.947, 22.141], [2.967, 4.573, 23.615], [8.224, 3.282, 23.237], [4.863, 5.678, 18.014], [4.722, 8.534, 23.235], [6.477, 5.711, 20.048], [1.222, 7.063, 21.849], [4.719, 1.818, 21.844], [4.721, 7.065, 21.846], [2.969, 9.823, 23.598], [6.396, 8.441, 19.937], [8.054, 9.75, 19.501], [9.914, 5.711, 19.862], [2.701, 0.076, 15.322], [7.978, 0.496, 17.938], [0.507, 8.523, 18.124], [9.969, 7.385, 23.664], [2.971, 5.946, 22.141], [1.338, 5.777, 18.022], [1.202, 4.349, 19.501], [7.937, 5.559, 17.825], [9.253, 7.233, 13.256], [6.47, 5.949, 22.138], [3.958, 6.51, 14.271], [9.975, 2.133, 23.657], [3.167, 5.801, 15.973], [8.221, 8.537, 23.236], [3.045, 5.693, 19.935], [8.226, 4.541, 21.658], [1.225, 1.817, 21.839], [1.216, 9.789, 21.651], [8.357, 3.048, 17.68], [6.473, 9.829, 23.607], [4.674, 0.447, 17.85], [4.726, 9.79, 21.652], [9.976, 4.575, 23.615], [1.373, 9.574, 19.559], [2.971, 2.129, 23.664], [6.51, 3.221, 19.536], [9.993, 3.142, 19.697], [4.716, 4.539, 21.658], [4.72, 3.282, 23.239], [8.324, 8.108, 18.368], [6.471, 4.576, 23.609], [3.084, 6.781, 17.864], [6.576, 7.009, 18.485], [1.023, 9.521, 16.326], [3.02, 0.406, 20.023], [8.219, 7.066, 21.847], [9.973, 0.698, 22.131], [6.471, 2.136, 23.66], [1.221, 8.533, 23.235], [6.471, 0.7, 22.132], [2.973, 7.383, 23.667], [9.97, 9.827, 23.606], [8.222, 1.817, 21.844], [2.743, 8.366, 16.581], [1.53, 0.312, 17.951], [1.224, 3.282, 23.237], [1.221, 4.538, 21.656], [10.199, 0.524, 15.965], [9.995, 1.658, 17.993], [4.343, 3.941, 16.034], [10.295, 8.013, 15.646], [4.576, 5.876, 12.465], [4.114, 0.973, 13.213], [5.138, 8.292, 17.744], [6.237, 2.804, 16.185], [9.737, 5.484, 15.53], [4.967, 8.161, 14.57], [4.464, 3.024, 17.996], [2.942, 3.155, 19.975], [8.068, 2.724, 13.83], [6.901, 8.057, 13.76], [8.856, 0.746, 14.264], [7.595, 4.514, 15.651], [8.937, 7.142, 11.154], [4.446, 9.53, 16.098], [9.902, 6.706, 17.684], [1.374, 2.926, 17.952]]}, "structure_after_r2SCAN": {"cell_angstrom": [10.5, 10.5, 29.0], "elements": "O O Si O O O O O O Si Si O Si Si Si O O O Si O O O Si O O O Si Si O O Si O O O Si O Si O O Si O O O O O Si O Si O Si Si O O Si Si Si O O O O O Si O O O O Si Si O O O O Hf Hf O Hf O O Hf O Hf O O Hf Hf O Hf O Hf O O O O O O Hf O O O O O Hf O Hf O O Hf Hf O O Hf O O O O O O O O O Hf O O O O Hf O O Hf Hf Hf O O Hf O Hf Hf O O O O O Hf O O Lu Lu O O O O O O O O O O Lu Lu Dy Dy Lu Lu O", "tags": "10000100011111010100010000011110100100011101110110011100100100010010101011121212111122212122221111112211112121212221212212112212111122222222112211111111111111111111", "positions_angstrom": [[5.392, 4.638, 10.275], [2.27, 1.735, 8.523], [4.449, 5.534, 6.326], [8.019, 7.15, 5.333], [8.524, 3.012, 6.558], [0.18, 4.486, 10.845], [5.318, 6.712, 5.585], [0.569, 9.319, 8.773], [6.514, 10.289, 7.823], [2.251, 2.414, 9.999], [2.475, 1.14, 14.193], [5.612, 8.626, 9.625], [9.103, 6.623, 14.707], [0.674, 0.4, 11.823], [6.81, 8.898, 8.641], [7.253, 9.738, 13.765], [5.598, 1.404, 5.96], [8.333, 8.968, 9.323], [6.651, 0.181, 6.225], [6.735, 7.722, 7.531], [9.37, 0.597, 7.977], [1.192, 1.129, 13.199], [8.494, 4.187, 7.67], [1.124, 5.967, 8.449], [9.398, 8.479, 7.024], [2.342, 7.92, 7.302], [1.857, 1.486, 6.936], [9.234, 4.106, 10.247], [2.303, 4.059, 9.782], [2.655, 2.378, 15.166], [7.259, 2.992, 12.319], [7.057, 4.287, 8.371], [5.287, 5.148, 14.889], [2.818, 5.676, 6.232], [5.484, 4.293, 8.715], [3.57, 2.232, 10.916], [4.62, 2.615, 6.458], [8.17, 0.663, 5.788], [8.886, 5.684, 7.254], [4.182, 9.276, 10.095], [1.393, 9.423, 11.579], [6.484, 6.879, 11.662], [1.88, 10.378, 6.704], [3.507, 8.084, 10.935], [8.357, 3.037, 11.093], [1.287, 5.33, 9.969], [4.791, 5.529, 7.921], [2.076, 7.924, 11.711], [4.715, -0.048, 11.037], [1.972, 9.331, 7.937], [1.638, 6.504, 6.982], [8.532, 5.556, 10.134], [9.621, 0.091, 12.033], [5.657, 5.439, 11.676], [9.27, 1.555, 6.654], [6.573, 7.714, 5.911], [2.2, 7.43, 13.213], [0.367, 1.914, 6.377], [4.869, 4.063, 5.726], [6.696, 4.497, 12.536], [4.868, 2.918, 8.06], [9.285, 6.987, 6.372], [3.149, 9.836, 8.929], [6.008, 2.014, 11.953], [9.59, 3.572, 8.698], [6.321, 9.27, 5.439], [4.543, 1.336, 11.842], [9.541, 9.507, 8.28], [1.046, 1.544, 10.695], [3.066, 2.214, 6.138], [1.32, 6.74, 10.825], [0.346, 6.641, 5.98], [4.305, 4.091, 19.382], [7.923, 4.0, 19.236], [9.568, -0.128, 19.622], [2.566, 0.429, 21.892], [5.978, 0.214, 19.721], [7.815, 9.52, 21.413], [4.381, 9.315, 19.265], [6.064, 7.115, 23.426], [2.548, 1.559, 18.229], [7.569, 6.827, 15.28], [2.634, 8.137, 19.152], [6.14, 1.685, 17.73], [9.565, 5.676, 21.903], [2.561, 4.302, 23.377], [7.818, 3.012, 23.0], [4.445, 5.387, 17.787], [4.316, 8.263, 22.997], [6.066, 5.442, 19.814], [0.816, 6.792, 21.611], [4.314, 1.547, 21.606], [4.316, 6.794, 21.608], [2.563, 9.552, 23.36], [5.997, 8.17, 19.724], [7.653, 9.484, 19.273], [9.509, 5.441, 19.629], [2.281, -0.228, 15.075], [7.57, 0.209, 17.695], [0.115, 8.252, 17.928], [9.564, 7.114, 23.426], [2.565, 5.675, 21.903], [0.94, 5.503, 17.812], [0.793, 4.062, 19.273], [7.537, 5.279, 17.613], [8.976, 6.971, 13.129], [6.064, 5.679, 21.9], [3.665, 6.355, 14.187], [9.569, 1.862, 23.42], [2.77, 5.567, 15.765], [7.815, 8.266, 22.998], [2.654, 5.434, 19.705], [7.82, 4.271, 21.42], [0.819, 1.546, 21.601], [0.811, 9.518, 21.413], [7.969, 2.779, 17.443], [6.068, 9.558, 23.369], [4.285, 0.194, 17.631], [4.321, 9.519, 21.414], [9.57, 4.304, 23.378], [0.984, 9.326, 19.334], [2.565, 1.859, 23.426], [6.136, 2.95, 19.32], [9.582, 2.863, 19.483], [4.311, 4.268, 21.421], [4.315, 3.011, 23.002], [7.935, 7.831, 18.184], [6.066, 4.305, 23.371], [2.666, 6.505, 17.691], [6.184, 6.746, 18.264], [0.658, 9.244, 16.125], [2.623, 0.164, 19.78], [7.814, 6.795, 21.609], [9.567, 0.427, 21.893], [6.065, 1.865, 23.422], [0.816, 8.262, 22.998], [6.065, 0.429, 21.895], [2.568, 7.112, 23.429], [9.565, 9.556, 23.368], [7.817, 1.546, 21.607], [2.371, 8.102, 16.396], [1.151, 0.044, 17.717], [0.818, 3.011, 22.999], [0.816, 4.267, 21.418], [9.853, 0.245, 15.735], [9.595, 1.369, 17.77], [4.033, 3.773, 15.932], [10.074, 7.696, 15.438], [4.246, 5.611, 12.402], [3.854, 1.001, 13.276], [4.748, 8.026, 17.543], [5.862, 2.549, 15.953], [9.41, 5.178, 15.347], [4.718, 7.998, 14.473], [4.124, 2.74, 17.816], [2.54, 2.894, 19.728], [7.94, 2.578, 13.72], [6.638, 7.842, 13.711], [8.752, 0.57, 13.924], [7.292, 4.244, 15.505], [8.57, 7.313, 11.133], [4.019, 9.304, 15.951], [9.499, 6.434, 17.5], [0.95, 2.656, 17.741]]}, "notes_on_the_results": {"known_limit": "Where our DFT code holds a lanthanide's 4f shell in the core, it uses pslibrary's PAW files with an added f projector. That projector was set by agreement with VASP, so a repeat in VASP isn't wholly independent. "}, "run_times": ["melt and quench of 2 cells with the learned potential PET-MAD, 64 runs (164 atoms): 2,667 to 5,602 s each on 4 vCPUs (AMD EPYC, Intel Xeon).", "r²SCAN relaxation in our DFT code, 127 runs (164 atoms): 112 to 2,844 s each on 16 vCPUs (AMD EPYC, Intel Xeon).", "HSE06 single point in our DFT code, 4 runs (164 atoms): 563 to 2,771 s each on 16 vCPUs (AMD EPYC, Intel Xeon)."]}